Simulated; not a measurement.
{"formula": "TiV4Ru5", "space_group": "P4/mmm", "property": "magnetic ordering temperature, exchange couplings and magnons", "method": {"name": "r²SCAN linear response, with a classical Monte Carlo", "program": "The DFT code and UppASD 6.0.2"}, "notes": ["The spins are turned slightly, with all the electrons free to relax, and the energy is mapped on E = −Σ J e·e over pairs of unit vectors, so a positive J favours parallel spins.", "The Curie–Weiss temperature is much rougher than an ordering temperature, and can have the wrong sign where couplings compete.", "A coupling's neighbours are the number of such pairs that an atom of its first site has, on average.", "An element's sites are numbered as they come in the structure.", "The remaining notes are on the crystal's structure and ground state.", "r²SCAN can give a metal moments that are too large, or that the real one lacks, and can choose the wrong order."], "caution": "Some of these results are doubtful; see the notes after them.", "values": {"curie_temperature_K": 372, "mean_field_temperature_K": 470, "curie_weiss_temperature_K": 453, "model_keeps_the_order": true, "magnon_bandwidth_meV": 675, "mean_spins_with_what_they_induce_μB": {"V1": 0.71, "V2": 0.87}, "chief_couplings": [{"pair": "V2–V2", "distance_Å": 2.97, "neighbours": 1, "J_meV": 23.7}, {"pair": "V2–V2", "distance_Å": 3.01, "neighbours": 4, "J_meV": 16.8}, {"pair": "V2–V2", "distance_Å": 4.26, "neighbours": 4, "J_meV": -3.3}, {"pair": "V2–V2", "distance_Å": 5.19, "neighbours": 4, "J_meV": 7.9}, {"pair": "V1–V2", "distance_Å": 2.99, "neighbours": 1, "J_meV": 15.2}, {"pair": "V1–V2", "distance_Å": 4.24, "neighbours": 4, "J_meV": -2.9}, {"pair": "V1–V2", "distance_Å": 10.03, "neighbours": 4, "J_meV": 0.27}, {"pair": "V1–V1", "distance_Å": 3.01, "neighbours": 4, "J_meV": 13.6}]}, "structure": {"cell": {"a": 3.01, "c": 15.045}, "sites": [["Ti", "1a", 0, 0, 0], ["V", "2g", 0, 0, 0.2027], ["V", "2g", 0, 0, 0.4012], ["Ru", "1d", 0.5, 0.5, 0.5], ["Ru", "2h", 0.5, 0.5, 0.1023], ["Ru", "2h", 0.5, 0.5, 0.3018]], "relaxed_in": "r²SCAN", "starting_structure": "a calculated one from the Alexandria database"}, "ground_state": {"method": "r²SCAN", "program": "dft", "energy_above_hull_meV_per_atom": 27, "magnetic_order": "ferromagnetic", "kind_of_order_is_decided_in_this_method": false}, "notes_on_the_results": {"notes": ["In this calculation it is a metal. The moments on Ru1 (0.17 μB) and Ru3 (0.11 μB) count as induced, and not as spins. Induced moments are by Hirshfeld's partitioning.", "All of one atom's couplings add up to: V1 +83.8, V2 +141 meV. The model fades them out between 12 and 24 Å, and each sum is of the faded ones, though the chief couplings are given whole.", "In the model this order is stable against every small turn, so no spiral, canting or other order lies lower.", "Moments this small change their size as they turn, which the model leaves out, so the temperatures may be wrong by a factor of two or more. Couplings that oppose this order cancel 34% of those that favour it. The Monte Carlo's figure is sensitive to errors in that share.", "The magnons are from linear spin-wave theory without anisotropy, and the stiffness D of ħω = Dq² is 1040 meV Å², the geometric mean of three principal values that run from 620 to 1300. That is an exchange stiffness A of 9.6 pJ/m. But the long waves depend too much on distant couplings for that to be given as a value. The higher magnons would be broadened by the electrons' spin flips. The model holds these small moments at a fixed size, so its magnons may be far off.", "The response is on a k-mesh of 648 points, with a smearing of 0.1 eV.", "A metal's distant couplings converge slowly. In our test on 142 metals of up to 16 atoms, by the force theorem, a k-mesh 1.5 times as fine, with the couplings faded out by 36 Å, changed the mean-field temperature by a median 1%. It changed those stiffnesses and magnon speeds that we would give as values by a median 3%, and one in ten by over 14%, and it reversed the order's stability against small turns in 9 of the metals.", "The remaining notes are on the crystal's structure and ground state.", "The magnetic order is undecided, since the lowest states are too close to rank with confidence."]}, "run_times": {"this_property": ["r²SCAN single point (10 atoms, 100 k-points, spin-polarised, light settings): 14 s on 4 vCPUs (Intel Xeon).", "r²SCAN single point with exchange couplings (10 atoms, 648 k-points, spin-polarised): 17 min on 8 vCPUs (Intel Xeon).", "UppASD, classical Heisenberg Monte Carlo temperature scan with the model's ground state and spin waves (4 spins and 3,371 couplings per cell, supercells of some thousands of spins): 12 min on 4 vCPUs (AMD EPYC).", "Together these used 3.0 vCPU-hours."]}}